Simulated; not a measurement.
{"formula": "La12AlSi5", "space_group": "Immm", "property": "electric field gradients and quadrupole couplings", "method": {"name": "r²SCAN", "program": "dft", "known_error": "In our tests on 74 crystals, 83 quadrupole couplings of various elements lay typically 10% from the measured ones, and within 25% four times in five, though small ones can be far off."}, "notes": ["The gradients are for atoms at rest. Vzz is the tensor's principal value of largest size. A coupling is the size of eQVzz/h, for the isotope's tabulated quadrupole moment Q (Stone, IAEA, INDC(NDS)-0833, 2021). A site's number counts its element's sites in the structure's order."], "caution": "Some of these results are doubtful; see the notes after them.", "values": {"sites": {"La1": {"Vzz_1e21_V_per_m2": 15.8, "asymmetry": 0.55, "isotope": "139La", "quadrupole_coupling_size_MHz": 78.6, "highest_NQR_line_MHz": 16.3}, "La2": {"Vzz_1e21_V_per_m2": -10.0, "asymmetry": 0.82, "isotope": "139La", "quadrupole_coupling_size_MHz": 50.0, "highest_NQR_line_MHz": 9.94}, "La3": {"Vzz_1e21_V_per_m2": -11.0, "asymmetry": 0.73, "isotope": "139La", "quadrupole_coupling_size_MHz": 55.0, "highest_NQR_line_MHz": 11.1}, "Al": {"Vzz_1e21_V_per_m2": -1.48, "asymmetry": 0.82, "Vzz_axis": "along c", "isotope": "27Al", "quadrupole_coupling_size_MHz": 5.24, "highest_NQR_line_MHz": 1.43}, "Si1": {"Vzz_1e21_V_per_m2": 1.93, "asymmetry": 0.88}, "Si2": {"Vzz_1e21_V_per_m2": 3.0, "asymmetry": 0.12}, "Si3": {"Vzz_1e21_V_per_m2": -1.81, "asymmetry": 0.22}}}, "structure": {"cell": {"a": 9.932, "b": 10.327, "c": 10.666}, "sites": [["La", "8l", 0, 0.1983, 0.2607], ["La", "8m", 0.289, 0, 0.178], ["La", "8n", 0.2358, 0.3225, 0], ["Al", "2a", 0, 0, 0], ["Si", "2c", 0.5, 0.5, 0], ["Si", "4h", 0, 0.3806, 0.5], ["Si", "4j", 0.5, 0, 0.3887]], "relaxed_in": "r²SCAN", "starting_structure": "a calculated one from the Alexandria database"}, "ground_state": {"method": "r²SCAN", "program": "dft", "energy_above_hull_meV_per_atom": 34, "magnetic_order": "none"}, "notes_on_the_results": {"notes": ["By Löwdin's projections, Al's p orbital along the axis of Vzz holds 0.87 electrons, and the two across it 0.83 each on average. These counts move charge from anions to cations, so they compare only between sites with like neighbours, and to about 0.03 electron. In our tests an imbalance of under 0.2 electron followed the gradient poorly.", "At La1, La2, La3, Si1, Si2 and Si3, a coarser mesh of k-points may change the gradient by up to a quarter, or by 0.04 × 10²¹ V/m² where it is small.", "Where the asymmetry is near 1, Vzz's sign and axis say little."]}, "run_times": {"this_property": ["r²SCAN single point with electric field gradients, 2 runs (18 atoms): 17 s (192 k-points) and 24 s (7×7×7 k-mesh) on 16 vCPUs (AMD EPYC).", "r²SCAN single point (18 atoms, 192 k-points): 23 s on 16 vCPUs (AMD EPYC).", "Together these used 17 vCPU-minutes."]}}